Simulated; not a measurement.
{"formula": "Ru2CuZn9", "space_group": "P4/mmm", "property": "magnetic ground state among collinear orders", "method": {"name": "r²SCAN", "program": "dft", "known_error": "On metals with no moment on V to Ni or in an f shell in our tests, it told rightly whether a magnet has a net moment or is an antiferromagnet in 4 of 7, gave moments to 7 of 18 that have no magnetic order, and made weak magnets' moments several times too large. Its competing phases and elements may have used any of our builds. Put on one zero, their energies agreed within 0.13 meV per atom in nine of ten, but about one magnetic run in fifty ended in another state."}, "notes": ["The moments are spins alone, and a site's is that within a sphere whose radius is about 0.4 of its atom's shortest bond."], "caution": "Some of these results are doubtful; see the notes after them.", "structure": {"cell": {"a": 3.722, "c": 11.576}, "sites": [["Ru", "2g", 0, 0, 0.3381], ["Cu", "1a", 0, 0, 0], ["Zn", "1c", 0.5, 0.5, 0], ["Zn", "2e", 0, 0.5, 0.5], ["Zn", "2h", 0.5, 0.5, 0.3289], ["Zn", "4i", 0, 0.5, 0.1648]], "relaxed_in": "r²SCAN", "starting_structure": "a calculated one from the Alexandria database"}, "values": {"magnetic_order": "antiferromagnetic", "kind_of_order_is_decided_in_this_method": false, "net_moment_μB_per_formula_unit": 0.0, "site_moments_μB": {"Ru": [0.51, -0.51]}, "list_of_orders": [{"order": "the ground state's order (spins opposed in all of the Ru–Ru pairs at 3.69 Å, none at 3.73 Å and none at 7.81 Å)", "energy_meV_per_magnetic_atom": -2.8}, {"order": "parallel spins (0.2 μB on Ru)", "energy_meV_per_magnetic_atom": 0}, {"order": "spins opposed in all of the Ru–Ru pairs at 3.69 Å, none at 3.73 Å and all at 7.81 Å", "energy_meV_per_magnetic_atom": 2.0}, {"order": "no moments", "energy_meV_per_magnetic_atom": 4.7}]}, "ground_state": {"method": "r²SCAN", "program": "dft", "energy_above_hull_meV_per_atom": 34}, "notes_on_the_results": {"notes": ["By their coarse meshes of k-points, the list's energies can be several meV off.", "In a separate calculation of its elastic constants at 0 K, a strain lowered the structure's energy, so it came out mechanically unstable. These values are for it undistorted.", "The magnetic order is undecided, since the lowest states are too close to rank with confidence. One of them has a net moment of 0.5 μB per formula unit, and the values are for another. Spins are parallel out to 3.72 Å, and opposed in all of the Ru–Ru pairs at 3.75 Å and in none at 5.26 Å. The spins form (001) layers 3.8 to 7.8 Å apart, two up and two down. DFT often gives a metal weak moments that the real one lacks, so this one's may not be real.", "This is the lowest state found from 13 collinear starts. The list's distances and energies, per Ru, are from rougher runs with fewer k-points, on the structure relaxed from parallel spins. With the two compared states relaxed and with the full k-points, this state lies 0.6 meV per Ru below parallel spins.", "The ground state leaves out spin–orbit coupling, which is strong on Ru, and can change or remove the moments, and with them the order and any gap."]}}